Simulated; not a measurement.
{"material": "amorphous Zr₇₂Si₂₁Al₇ oxide", "nominal_atomic_percent": {"Al": 2.36, "O": 66.27, "Si": 7.08, "Zr": 24.28}, "how_its_cells_were_made": "The learned potential PET-MAD-S 1.6 cooled 6 melts of about 99 atoms (starting temperature 3700 to 3900 K) at 81 to 86 K/ps, with its pressure corrected to DFT's, to 45% of their starting temperature, and then to 300 K in a few ps. VASP, in r²SCAN+rVV10 without spin, then relaxed each glass's atoms and volume at 0 K. Springs kept the hot anions from pairing. So fast a quench leaves more disorder than a real glass has, and the composition may really crystallise or unmix.", "cells": 6, "density": {"method": "The volume that VASP's r²SCAN+rVV10 gave after the learned potential's quench.", "known_error": "It was 4% from the measured density (root mean square) in 45 oxide glasses and dense films.", "g_per_cm3": 4.74}, "thermal_conductivity": {"method": "Calculated by the harmonic theory of Allen and Feldman, in r²SCAN+rVV10 without spin, by our plane-wave PAW DFT code. That relaxed each cell's atoms again at its volume, to 0.003 eV/Å, and found its force constants by perturbation theory, at 500 eV and Γ. They were interpolated to 4×4×4 wavevectors, with the long-ranged forces of the Born charges. A mode's diffusivity sums its couplings to the others by the heat flux, and we gave that sum's delta function a Gaussian's standard deviation of 1.2 to 1.3 meV, which is four spacings of the lower half of the modes. The modes have Bose–Einstein statistics, and the structure is frozen at every temperature. Anharmonicity, the long free paths of sound waves, any electrons' heat and a film's interfaces are left out.", "known_error": "It usually reads low, and it failed its check on films. For about 55 bulk oxide glasses at room temperature, it gave a median 0.8 of the measured value, and 0.65 to 1.1 for eight in ten. About a quarter of those were measured as diffusivities, which we multiplied by our own heat capacities. For 19 oxide and nitride films the median was 0.8 too, but that range was 0.5 to 1.6, and it predicted the changes between one laboratory's films no better than assuming none. In–Zn and In–Ga–Zn oxides read 0.45 to 0.75, and no oxide of Hf or Zr could be checked. Other temperatures are nearly unchecked, and the cold values can be much lower still, as Si₃N₄'s was at 100 K.", "numerical_tests": "In tests on three to fourteen oxide cells each, other k-points, a higher cutoff or HSE06 moved the value at 300 K by under 2%. Twice the atoms moved Al₂O₃'s by 2%, and SiO₂'s by −1 ± 8%. VASP's force constants, with our own sum, agreed within 3% in two cells.", "cautions": ["Some of these results are doubtful; see the notes after them."], "at_300_k_w_per_m_k": 0.962, "its_standard_error_over_the_cells": 0.01, "by_cell_at_300_k_w_per_m_k": {"1": 0.915, "2": 0.99, "3": 0.96, "4": 0.958, "5": 0.976, "6": 0.973}, "thermal_diffusivity_at_300_k_mm2_per_s": 0.403, "by_temperature_w_per_m_k": {"100 K": 0.462, "150 K": 0.656, "200 K": 0.794, "250 K": 0.892, "300 K": 0.962, "400 K": 1.05, "500 K": 1.1, "600 K": 1.13}, "notes_on_the_results": {"cautions": ["In cells 2 and 5, some interpolated modes away from Γ are imaginary, and are left out.", "In cell 5, halving or doubling the Gaussian changes the value at 100 K by 12%."]}}, "minimum_thermal_conductivity": {"method": "Cahill and Pohl's formula, for comparison, with the speeds of sound from Voigt's averages of VASP's r²SCAN+rVV10 elastic constants. For those a learned potential proposed how the ions follow a strain.", "known_error": "For about 75 oxides and nitrides, the value at 300 K was a median 1.0 times the measured one, and 0.7 to 1.6 for eight in ten. Such cells' Young's moduli average about a fifth under the measured ones, so the speeds are probably a tenth low.", "longitudinal_and_transverse_speeds_km_per_s": [6.11, 3.19], "at_300_k_w_per_m_k": 1.1, "at_high_temperature_w_per_m_k": 1.3}, "thermodynamics": {"method": "Our harmonic sums over the same r²SCAN+rVV10 modes of our DFT code, at constant volume.", "known_error": "They weren't checked against measurements. They leave out anharmonicity, expansion, the glass transition and the configurational entropy.", "heat_capacity_j_per_g_k": {"100 K": 0.188, "150 K": 0.299, "200 K": 0.387, "250 K": 0.454, "300 K": 0.504, "400 K": 0.571, "500 K": 0.611, "600 K": 0.636}, "vibrational_entropy_at_300_k_j_per_k_and_mole_of_atoms": 17.4, "zero_point_energy_mev_per_atom": 77.1}, "vibrations": {"method": "Our sums over the same harmonic r²SCAN+rVV10 modes and Allen–Feldman diffusivities of our DFT code, with the cells pooled. A participation ratio is 1 where all atoms share a mode's energy equally.", "known_error": "They weren't checked against measurements. In four cells of various glasses, VASP's wavenumbers agreed within about 5 cm⁻¹ (root mean square). So small a cell describes the lowest band poorly, and overstates a localised mode's participation ratio.", "columns": ["per cent of the modes", "their mean diffusivity in mm²/s", "per cent of the conductivity at 300 K", "their mean participation ratio at Γ", "per cent of the infrared intensity at Γ, by the Born charges of every cell"], "by_wavenumber_per_cm": {"0 to 100": [5.4, 0.818, 15.3, 0.3, 0.7], "100 to 200": [16.6, 0.513, 28.3, 0.35, 4.9], "200 to 300": [16.9, 0.398, 20.8, 0.43, 12.7], "300 to 400": [15.3, 0.325, 13.7, 0.43, 19.9], "400 to 500": [13.8, 0.296, 9.8, 0.37, 18.9], "500 to 600": [11.0, 0.279, 6.2, 0.33, 14.2], "600 to 700": [6.5, 0.33, 3.5, 0.27, 6.6], "700 to 800": [5.0, 0.226, 1.5, 0.18, 6.0], "800 to 900": [3.5, 0.103, 0.4, 0.08, 4.5], "900 to 1000": [3.7, 0.122, 0.3, 0.08, 6.3], "1000 to 1100": [1.8, 0.114, 0.1, 0.05, 4.2], "1100 to 1200": [0.3, 0.061, 0.0, 0.02, 0.8], "1200 to 1300": [0.1, 0.016, 0.0, 0.02, 0.1], "1300 to 1400": [0.1, 0.016, 0.0, 0.02, 0.2]}}, "dielectric_response": {"method": "Perturbation theory in r²SCAN+rVV10 by our DFT code, on a shifted 2×2×2 mesh, with the ions' part from the harmonic modes at Γ. One soft mode can dominate that part in a cell, so these are medians over every cell.", "known_error": "These weren't themselves checked against measurements. In 356 oxide cells both constants were a median 2% above those of a method in VASP, whose static constant erred by about 25% against measured oxides. That one was 1.6 to 1.8 times too high for five of nine films with much La or Zr, and only 0.4 to 0.6 of the four highest measured constants, those of Nb₂O₅, SrTa₂O₆, LaLuO₃ and a bismuth borate.", "electronic_dielectric_constant": 4.09, "static_dielectric_constant": 17.8, "mean_born_charges_e": {"Al": 3.06, "O": -2.34, "Si": 3.55, "Zr": 5.05}}, "run_times": ["r²SCAN+rVV10 relaxation, perturbation theory with a field and Allen–Feldman sums in our DFT code, 6 runs (98 to 103 atoms): 483 to 601 s each on 16 vCPUs (AMD EPYC)."]}